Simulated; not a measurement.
{"formula": "Sr2CaS3", "space_group": "Immm", "property": "electric field gradients and quadrupole couplings", "method": {"name": "r²SCAN+rVV10", "program": "dft", "known_error": "In our tests on 74 crystals, 83 quadrupole couplings of various elements lay typically 10% from the measured ones, and within 25% four times in five, though small ones can be far off."}, "notes": ["The gradients are for atoms at rest. Vzz is the tensor's principal value of largest size. A coupling is the size of eQVzz/h, for the isotope's tabulated quadrupole moment Q (Stone, IAEA, INDC(NDS)-0833, 2021). A site's number counts its element's sites in the structure's order.", "The remaining notes are on the crystal's structure and ground state.", "The gap in r²SCAN+rVV10 is typically 20 to 30% too narrow, by our tests."], "caution": "Some of these results are doubtful; see the notes after them.", "values": {"sites": {"Sr": {"Vzz_1e21_V_per_m2": 0.68, "asymmetry": 0.88, "isotope": "87Sr", "quadrupole_coupling_size_MHz": 4.99, "highest_NQR_line_MHz": 0.777}, "Ca": {"Vzz_1e21_V_per_m2": 0.88, "asymmetry": 0.57, "isotope": "43Ca", "quadrupole_coupling_size_MHz": 0.871, "highest_NQR_line_MHz": 0.18}, "S1": {"Vzz_1e21_V_per_m2": 2.0, "asymmetry": 0.44, "Vzz_axis": "along b (towards a neighbouring Ca)", "isotope": "33S", "quadrupole_coupling_size_MHz": 3.35, "highest_NQR_line_MHz": 1.73}, "S2": {"Vzz_1e21_V_per_m2": -0.91, "asymmetry": 0.59, "Vzz_axis": "along b (towards a neighbouring Sr)", "isotope": "33S", "quadrupole_coupling_size_MHz": 1.53, "highest_NQR_line_MHz": 0.81}}}, "structure": {"cell": {"a": 4.169, "b": 5.921, "c": 12.529}, "sites": [["Sr", "4i", 0, 0, 0.3328], ["Ca", "2a", 0, 0, 0], ["S", "2d", 0.5, 0, 0.5], ["S", "4j", 0.5, 0, 0.1589]], "relaxed_in": "r²SCAN+rVV10", "starting_structure": "a calculated one from the Alexandria database"}, "ground_state": {"method": "r²SCAN+rVV10", "program": "dft", "energy_above_hull_meV_per_atom": 17, "magnetic_order": "none"}, "notes_on_the_results": {"notes": ["By Löwdin's projections, S1's p orbital along the axis of Vzz holds 1.62 electrons, and the two across it 1.63 each on average; S2's p orbital along the axis of Vzz holds 1.63 electrons, and the two across it 1.63 each on average. These counts move charge from anions to cations, so they compare only between sites with like neighbours, and to about 0.03 electron. In our tests an imbalance of under 0.2 electron followed the gradient poorly.", "Where the asymmetry is near 1, Vzz's sign and axis say little.", "The remaining notes are on the crystal's structure and ground state.", "Another structure of this formula, one from OQMD in space group P-3m1, lies 5 meV per atom below the crystal."]}, "run_times": {"this_property": ["r²SCAN+rVV10 single point with electric field gradients (6 atoms, 243 k-points): 9 s on 4 vCPUs (AMD EPYC).", "r²SCAN+rVV10 single point (6 atoms, 243 k-points): 9 s on 4 vCPUs (AMD EPYC).", "Together these used 72 vCPU-seconds."]}}